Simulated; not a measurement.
{"molecule": "HfCl3(NC4H8)", "what": "How trichloro(pyrrolidino)hafnium ionises, takes up an electron and breaks into ions, in the gas", "formula": "C4H8Cl3HfN", "ligands": {"NC4H8": "pyrrolidino"}, "about": "Each species is calculated as one molecule in vacuum, in its lowest form found. Molecules are chosen to fill series, and some have never been made.", "series": ["The ions of MCl3(NC4H8), in the gas", "The ions of HfCl3X, in the gas", "Ions by the loss of Cl from MCl3(NC4H8), in the gas", "Ions by the loss of Cl from HfCl3X, in the gas", "Ions by the loss of NC4H8 from MCl3(NC4H8), in the gas", "Ions by the loss of X from HfCl3X, in the gas"], "method": {"program": "PySCF 2.15.1, with density fitting. Our own code converges most of its orbitals, by direct minimisation, moves the atoms, and does some of its sums in a faster order.", "structures": "Relaxed in ωB97X-D3(BJ) and def2-TZVP (def2-SVP on C and H past 12 atoms), with core potentials beyond Kr, and with diffuse s and p functions for an anion. Differences of its forces gave the harmonic vibrations. Hirshfeld's charges and spins rest on spherical, spin-restricted Hartree–Fock atoms in their ground configurations, with fractional fillings.", "search": "A neutral's shapes, conformers and spins were searched with the learned potential OrbMol-v2, and then with DFT. Each ion was relaxed in its likely spins, first in def2-SVP, from the neutral's structure, from forms that the potential proposed and, with up to 8 atoms, from stretched and bent ones. It's the lowest form that any start reached, even if its bonds changed. Other isomers weren't searched for, and may lie lower.", "energies": "Differences of single points on those structures, with all electrons and scalar relativity (X2C), in x2c-TZVPPall with diffuse s, p and d functions (on H, x2c-TZVPall with a diffuse s). Each electronic state is the lowest found in ωB97X-D3(BJ), and the other methods start from it. Open shells are unrestricted, and so is a singlet where that was found to lower it. The main method is ωB97M-V, whose VV10 term is added after convergence, and B2GP-PLYP is a double hybrid. Each species has the spin that is lowest in ωB97M-V, unless all three other functionals put another lower. PBE0, and r²SCAN more so, tend to spread a hole or an extra electron too widely, which makes such ions too stable. An anion counts only if it holds its electron, in ωB97M-V and at its own structure, since the energy of one that doesn't depends on the basis.", "shared_terms": "Every method's value includes the same spin–orbit shift, from two-component X2C with Boettger's screening, in a split-valence basis, with 30% exact and 70% non-collinear Slater exchange, whose spin part is scaled where a transition metal's spin would otherwise change. In tests that scaling itself lowered a state by up to 0.14 eV (2% of an ionisation energy), and which states had it isn't recorded. The shift can also miss much of a degenerate level's lowering, which matters most in small radicals of heavy metals. Adiabatic values and thresholds are for 0 K, with the same unscaled zero-point energies. Vertical ones have none. An affinity is positive where the anion lies below the neutral.", "neutrals_whose_search_was_refined_in_PBE0-D3(BJ)_in_dft": ["HfCl3(NC4H8)", "HfCl3", "NC4H8"]}, "checks_against_measurements": ["On 24 measured vertical ionisation energies of transition metals' compounds (d⁰ and d¹⁰ halides and oxides, metallocenes and two carbonyls), ωB97M-V is off by a mean of 0.22 eV (2.3%), which passes the limit of 5% that was set beforehand, as do its trends. It had no case like this one, so this counts as unchecked.", "On 23 measured adiabatic ionisation energies of transition metals' compounds (small oxides, carbonyls, Cp compounds and three monofluorides), ωB97M-V is off by a mean of 0.22 eV (2.9%), which passes the limit of 5% that was set beforehand, as do its trends. It had no case like this one, so this counts as unchecked.", "On 36 measured adiabatic electron affinities of transition metals' compounds (mostly oxides and carbonyls, with only two halides), ωB97M-V is off by a mean of 0.20 eV (9.8%), which passes the limit of 12% that was set beforehand, as do its trends. It had no case like this one, so this counts as unchecked.", "On 14 measured vertical detachment energies (two thirds of them of metal halides' closed-shell anions), ωB97M-V is off by a mean of 0.13 eV (2.7%), but that is too few to judge. It gave no value for 1 more. Its mean signed error is -2.0%, and its largest is 0.22 eV. Its differences between related molecules are 17% off, and 5 of the 5 that are clearly not zero have the right sign. The other methods' mean errors are PBE0-D3(BJ) 11.1% on 14, r²SCAN-D4 15.0% on 14, B2GP-PLYP-D3(BJ) 5.4% on 14, CCSD(T) 1.2% on 14.", "On 16 measured thresholds of dissociative ionisation (of halomethanes, three hydrides and three carbonyls), ωB97M-V is off by a mean of 0.25 eV (2.1%), which passes the limit of 3% that was set beforehand, as do its trends. It had no case like this one, so this counts as unchecked.", "Vertical affinities and the other thresholds have no check of their own."], "check_of_the_search": "120 of these molecules, of up to 25 atoms, were drawn at random and calculated again from other starts, with twice the search. Of 63 main-group ones, 59 kept their ionisation energies and adiabatic affinity within 0.05 eV (about 0.5% of an ionisation energy), and in 1 a value changed by over 0.2 eV or only one search found the ion. Of 57 with a transition metal, 54 kept their ionisation energies and adiabatic affinity within 0.05 eV (about 0.5% of an ionisation energy), and in none a value changed by over 0.2 eV or only one search found the ion.", "check_in_a_second_code": "Psi4 1.11 repeated ωB97M-V's single points for 56 small molecules drawn at random, from its own first guess and with no search for the electronic state. Of 99 adiabatic ionisation energies and affinities, 88 agree within 0.02 eV (about 0.2% of an ionisation energy, or 1% of an affinity), and 9 differ by over 0.1 eV. In 8 of those Psi4's total energies are the higher, as they would be if it stopped in a higher state. The median difference is 0.3 meV. ", "ionisation": {"vertical_ionisation_energy": {"eV": {"ωB97M-V": 8.98, "PBE0-D3(BJ)": 8.81, "r²SCAN-D4": 8.69, "B2GP-PLYP-D3(BJ)": 9.03}, "agreement": "They agree on its sign, and span 0.34 eV (4% of ωB97M-V's).", "of_which_eV": {"spin–orbit": 0.0}}, "adiabatic_ionisation_energy": {"eV": {"ωB97M-V": 8.23, "PBE0-D3(BJ)": 8.09, "r²SCAN-D4": 8.01, "B2GP-PLYP-D3(BJ)": 8.28}, "agreement": "They agree on its sign, and span 0.27 eV (3% of ωB97M-V's).", "of_which_eV": {"zero-point": -0.04, "spin–orbit": 0.01}}, "the_ion's_relaxation_from_the_neutral's_structure_in_ωB97M-V_eV": -0.72, "the_orbital_that_is_emptied_in_ωB97M-V": {"percent_on": {"N 2p": 63, "H 1s": 11, "Hf 5d": 9, "C 2p": 7, "Cl 3p": 6}, "rms_radius_Å": 1.7, "without_that_electron_it_is_a": "doublet"}}, "attachment": {"adiabatic_electron_affinity": {"eV": {"ωB97M-V": 0.59, "PBE0-D3(BJ)": 0.57, "r²SCAN-D4": 0.6, "B2GP-PLYP-D3(BJ)": 0.48}, "agreement": "They agree on its sign, and span 0.12 eV (20% of ωB97M-V's).", "of_which_eV": {"zero-point": 0.05, "spin–orbit": -0.02}}, "anion's_vertical_detachment_energy": {"eV": {"ωB97M-V": 1.65, "PBE0-D3(BJ)": 1.65, "r²SCAN-D4": 1.68, "B2GP-PLYP-D3(BJ)": 1.54}, "agreement": "They agree on its sign, and span 0.14 eV (8% of ωB97M-V's).", "of_which_eV": {"spin–orbit": 0.01}}, "the_extra_electron's_orbital_in_the_relaxed_anion_in_ωB97M-V": {"percent_on": {"Hf 5d": 63, "Hf 6s": 18, "Cl 3p": 8, "beyond the free atoms' filled and partly filled shells": 9}, "rms_radius_Å": 1.8, "without_that_electron_it_is_a": "singlet"}, "notes": ["At the neutral's structure, HfCl3(NC4H8)⁻ isn't bound in these calculations, so no vertical affinity is given.", "With its dipole of 3.6 D in ωB97M-V, the neutral may hold an electron very weakly at its own structure, farther out than these bases reach."]}, "breaking": {"a_threshold_is": "The least energy that an electron has to bring, for two parts at rest in their lowest forms. An ion can appear later than that, since no barrier or rate of breaking is calculated, and attachment happens only at the molecule's resonances, which aren't calculated either. A negative threshold means that the step gives out energy. To break a bond into neutrals or an ion pair, an electron usually has to excite the molecule first, which can take several eV more than the energy given. Only the breaks that are listed were calculated, and another, such as one within a ligand or the loss of H2 or HX, may need less.", "breaks": [{"parts": [{"species": "HfCl2(NC4H8)", "name": "dichloro(pyrrolidino)hafnium", "spins": {"HfCl2(NC4H8)": "doublet", "HfCl2(NC4H8)⁺": "singlet", "HfCl2(NC4H8)⁻": "singlet"}, "in_ωB97M-V_eV": {"adiabatic ionisation energy": 6.68, "adiabatic electron affinity": 0.85}}, {"species": "Cl", "name": "chlorine atom", "spins": {"Cl": "doublet", "Cl⁺": "triplet", "Cl⁻": "singlet"}, "in_ωB97M-V_eV": {"adiabatic ionisation energy": 12.99, "adiabatic electron affinity": 3.59}}], "thresholds": [{"bond dissociation energy at 0 K": "HfCl3(NC4H8) → HfCl2(NC4H8) + Cl", "eV": {"ωB97M-V": 5.33, "PBE0-D3(BJ)": 5.26, "r²SCAN-D4": 5.3, "B2GP-PLYP-D3(BJ)": 5.36}, "agreement": "They agree on its sign, and span 0.10 eV (2% of ωB97M-V's).", "of_which_eV": {"zero-point": -0.04, "spin–orbit": -0.02}}, {"dissociative ionisation": "e⁻ + HfCl3(NC4H8) → HfCl2(NC4H8)⁺ + Cl + 2 e⁻", "eV": {"ωB97M-V": 12.02, "PBE0-D3(BJ)": 11.92, "r²SCAN-D4": 12.01, "B2GP-PLYP-D3(BJ)": 11.98}, "agreement": "They agree on its sign, and span 0.10 eV (1% of ωB97M-V's).", "of_which_eV": {"zero-point": -0.02, "spin–orbit": -0.04}, "dissociation_energy_of_HfCl3(NC4H8)⁺_into_these_in_ωB97M-V_eV": 3.78}, {"dissociative ionisation": "e⁻ + HfCl3(NC4H8) → HfCl2(NC4H8) + Cl⁺ + 2 e⁻", "eV": {"ωB97M-V": 18.32, "PBE0-D3(BJ)": 18.23, "r²SCAN-D4": 18.33, "B2GP-PLYP-D3(BJ)": 18.24}, "agreement": "They agree on its sign, and span 0.10 eV (1% of ωB97M-V's).", "of_which_eV": {"zero-point": -0.04, "spin–orbit": 0.01}, "dissociation_energy_of_HfCl3(NC4H8)⁺_into_these_in_ωB97M-V_eV": 10.09}, {"dissociative attachment": "e⁻ + HfCl3(NC4H8) → HfCl2(NC4H8)⁻ + Cl", "eV": {"ωB97M-V": 4.49, "PBE0-D3(BJ)": 4.55, "r²SCAN-D4": 4.66, "B2GP-PLYP-D3(BJ)": 4.51}, "agreement": "They agree on its sign, and span 0.17 eV (4% of ωB97M-V's).", "of_which_eV": {"zero-point": -0.08, "spin–orbit": -0.02}, "dissociation_energy_of_HfCl3(NC4H8)⁻_into_these_in_ωB97M-V_eV": 5.08}, {"dissociative attachment": "e⁻ + HfCl3(NC4H8) → HfCl2(NC4H8) + Cl⁻", "eV": {"ωB97M-V": 1.75, "PBE0-D3(BJ)": 1.74, "r²SCAN-D4": 1.73, "B2GP-PLYP-D3(BJ)": 1.85}, "agreement": "They agree on its sign, and span 0.12 eV (7% of ωB97M-V's).", "of_which_eV": {"zero-point": -0.04, "spin–orbit": 0.02}, "dissociation_energy_of_HfCl3(NC4H8)⁻_into_these_in_ωB97M-V_eV": 2.34}, {"ion pair": "e⁻ + HfCl3(NC4H8) → HfCl2(NC4H8)⁺ + Cl⁻ + e⁻", "eV": {"ωB97M-V": 8.43, "PBE0-D3(BJ)": 8.4, "r²SCAN-D4": 8.44, "B2GP-PLYP-D3(BJ)": 8.48}, "agreement": "They agree on its sign, and span 0.08 eV (1% of ωB97M-V's).", "of_which_eV": {"zero-point": -0.02, "spin–orbit": 0.0}}]}, {"parts": [{"species": "HfCl3", "name": "hafnium trichloride", "spins": {"HfCl3": "doublet", "HfCl3⁺": "singlet", "HfCl3⁻": "singlet"}, "in_ωB97M-V_eV": {"adiabatic ionisation energy": 7.78, "adiabatic electron affinity": 1.34}}, {"species": "NC4H8", "name": "the neutral radical of the pyrrolidino ligand", "spins": {"NC4H8": "doublet", "NC4H8⁺": "singlet", "NC4H8⁻": "singlet"}, "in_ωB97M-V_eV": {"adiabatic ionisation energy, to NC4H8⁺ (rearranged)": 5.19, "adiabatic electron affinity": 0.5}, "notes": ["NC4H8⁺ has 1 stretched or broken C–H bond (2.02 Å) and 1 new N–H contact at a bonding distance (1.02 Å).", "In the search's def2-SVP, the lowest form with the neutral's bonds is a singlet 3.5 eV higher, which may not be a minimum."]}], "thresholds": [{"bond dissociation energy at 0 K": "HfCl3(NC4H8) → HfCl3 + NC4H8", "eV": {"ωB97M-V": 4.19, "PBE0-D3(BJ)": 4.07, "r²SCAN-D4": 3.98, "B2GP-PLYP-D3(BJ)": 4.34}, "agreement": "They agree on its sign, and span 0.36 eV (9% of ωB97M-V's).", "of_which_eV": {"zero-point": -0.11, "spin–orbit": 0.05}}, {"dissociative ionisation": "e⁻ + HfCl3(NC4H8) → HfCl3⁺ + NC4H8 + 2 e⁻", "eV": {"ωB97M-V": 11.97, "PBE0-D3(BJ)": 11.82, "r²SCAN-D4": 11.76, "B2GP-PLYP-D3(BJ)": 12.1}, "agreement": "They agree on its sign, and span 0.34 eV (3% of ωB97M-V's).", "of_which_eV": {"zero-point": -0.1, "spin–orbit": 0.04}, "dissociation_energy_of_HfCl3(NC4H8)⁺_into_these_in_ωB97M-V_eV": 3.74}, {"dissociative ionisation": "e⁻ + HfCl3(NC4H8) → HfCl3 + NC4H8⁺ (rearranged) + 2 e⁻", "eV": {"ωB97M-V": 9.38, "PBE0-D3(BJ)": 9.37, "r²SCAN-D4": 9.38, "B2GP-PLYP-D3(BJ)": 9.52}, "agreement": "They agree on its sign, and span 0.15 eV (2% of ωB97M-V's).", "of_which_eV": {"zero-point": 0.0, "spin–orbit": 0.05}, "dissociation_energy_of_HfCl3(NC4H8)⁺_into_these_in_ωB97M-V_eV": 1.15}, {"dissociative attachment": "e⁻ + HfCl3(NC4H8) → HfCl3⁻ + NC4H8", "eV": {"ωB97M-V": 2.85, "PBE0-D3(BJ)": 2.88, "r²SCAN-D4": 2.88, "B2GP-PLYP-D3(BJ)": 3.01}, "agreement": "They agree on its sign, and span 0.16 eV (6% of ωB97M-V's).", "of_which_eV": {"zero-point": -0.13, "spin–orbit": 0.04}, "dissociation_energy_of_HfCl3(NC4H8)⁻_into_these_in_ωB97M-V_eV": 3.45}, {"dissociative attachment": "e⁻ + HfCl3(NC4H8) → HfCl3 + NC4H8⁻", "eV": {"ωB97M-V": 3.69, "PBE0-D3(BJ)": 3.66, "r²SCAN-D4": 3.54, "B2GP-PLYP-D3(BJ)": 3.81}, "agreement": "They agree on its sign, and span 0.27 eV (7% of ωB97M-V's).", "of_which_eV": {"zero-point": -0.18, "spin–orbit": 0.05}, "dissociation_energy_of_HfCl3(NC4H8)⁻_into_these_in_ωB97M-V_eV": 4.29}, {"ion pair": "e⁻ + HfCl3(NC4H8) → HfCl3⁻ + NC4H8⁺ (rearranged) + e⁻", "eV": {"ωB97M-V": 8.05, "PBE0-D3(BJ)": 8.17, "r²SCAN-D4": 8.28, "B2GP-PLYP-D3(BJ)": 8.19}, "agreement": "They agree on its sign, and span 0.23 eV (3% of ωB97M-V's).", "of_which_eV": {"zero-point": -0.02, "spin–orbit": 0.04}}]}], "notes": ["In ωB97M-V the lowest dissociative ionisation here is e⁻ + HfCl3(NC4H8) → HfCl3 + NC4H8⁺ (rearranged) + 2 e⁻, at 9.38 eV. It's the lowest in the other methods too.", "Of the thresholds given, the lowest whose ion keeps its own bonds is e⁻ + HfCl3(NC4H8) → HfCl3⁺ + NC4H8 + 2 e⁻, at 11.97 eV.", "In ωB97M-V the lowest dissociative attachment here is e⁻ + HfCl3(NC4H8) → HfCl2(NC4H8) + Cl⁻, at 1.75 eV. It's the lowest in the other methods too."]}, "structures": [{"species": "HfCl3(NC4H8)", "spin": "singlet", "in_ωB97X-D3(BJ)": {"parts": [{"part": "Hf", "count": 1, "Hirshfeld_charge_e": 0.66}, {"part": "Cl", "count": 1, "distances_Å": {"Hf–Cl": 2.337}, "Hirshfeld_charge_e": -0.19}, {"part": "Cl", "count": 2, "distances_Å": {"Hf–Cl": 2.35}, "Hirshfeld_charge_e": -0.21}, {"part": "NC4H8", "count": 1, "distances_Å": {"Hf–N": 1.971}, "Hirshfeld_charge_e": -0.04}], "angles_degrees": {"Cl–Hf–Cl": [109, 112, 114], "Cl–Hf–N": [107]}, "zero_point_energy_eV": 3.359, "atoms_Å": "Hf 0.000 0.000 0.000; Cl 1.937 0.946 0.901; Cl -1.503 1.627 -0.786; Cl 0.421 -1.564 -1.700; C -2.247 -0.780 3.424; C -3.158 -1.039 2.198; C -2.200 -1.562 1.115; N -0.911 -0.952 1.465; C -0.813 -1.052 2.918; H -2.345 0.260 3.768; H -2.497 -1.429 4.277; H -3.624 -0.102 1.860; H -3.966 -1.755 2.408; H -2.515 -1.289 0.092; H -2.115 -2.663 1.148; H -0.491 -2.072 3.196; H -0.066 -0.346 3.309"}}, {"species": "HfCl3(NC4H8)⁺", "spin": "doublet", "⟨S²⟩_in_ωB97M-V": 0.75, "starts_relaxed": {"by the learned potential": 20, "by DFT": 2}, "in_ωB97X-D3(BJ)": {"parts": [{"part": "Hf", "count": 1, "Hirshfeld_charge_e": 0.77, "Hirshfeld_spin": 0.04}, {"part": "Cl", "count": 3, "distances_Å": {"Hf–Cl": 2.291}, "Hirshfeld_charge_e": -0.1, "Hirshfeld_spin": 0.01}, {"part": "NC4H8", "count": 1, "distances_Å": {"Hf–N": 2.183}, "Hirshfeld_charge_e": 0.53, "Hirshfeld_spin": 0.94}], "angles_degrees": {"Cl–Hf–Cl": [115, 116], "Cl–Hf–N": [102, 103, 104]}, "zero_point_energy_eV": 3.315, "atoms_Å": "Hf 0.000 0.000 0.000; Cl -0.881 1.920 0.888; Cl -1.545 -1.432 -0.899; Cl 1.913 0.266 -1.233; C 0.797 -1.906 3.997; C 1.793 -2.689 3.137; C 1.942 -1.796 1.903; N 0.669 -1.108 1.758; C -0.142 -1.301 2.950; H 1.302 -1.102 4.555; H 0.257 -2.531 4.721; H 1.379 -3.667 2.843; H 2.756 -2.867 3.634; H 2.215 -2.297 0.958; H 2.703 -1.000 2.055; H -0.946 -2.011 2.659; H -0.645 -0.358 3.224"}}, {"species": "HfCl3(NC4H8)⁻", "spin": "doublet", "⟨S²⟩_in_ωB97M-V": 0.75, "starts_relaxed": {"by the learned potential": 20, "by DFT": 3}, "in_ωB97X-D3(BJ)": {"parts": [{"part": "Hf", "count": 1, "Hirshfeld_charge_e": 0.38, "Hirshfeld_spin": 0.81}, {"part": "Cl", "count": 2, "distances_Å": {"Hf–Cl": 2.438}, "Hirshfeld_charge_e": -0.36, "Hirshfeld_spin": 0.04}, {"part": "Cl", "count": 1, "distances_Å": {"Hf–Cl": 2.452}, "Hirshfeld_charge_e": -0.34, "Hirshfeld_spin": 0.04}, {"part": "NC4H8", "count": 1, "distances_Å": {"Hf–N": 2.039}, "Hirshfeld_charge_e": -0.32, "Hirshfeld_spin": 0.07}], "angles_degrees": {"Cl–Hf–Cl": [97, 99, 140], "Cl–Hf–N": [96, 98, 137]}, "zero_point_energy_eV": 3.309, "atoms_Å": "Hf 0.000 0.000 0.000; Cl 1.986 1.390 -0.261; Cl -1.613 1.838 0.179; Cl 0.622 -1.813 -1.521; C -2.280 -0.777 3.298; C -3.138 -1.071 2.042; C -2.122 -1.613 1.010; N -0.822 -1.144 1.474; C -0.866 -1.265 2.909; H -2.256 0.305 3.496; H -2.664 -1.276 4.205; H -3.600 -0.146 1.666; H -3.944 -1.797 2.240; H -2.335 -1.254 -0.019; H -2.154 -2.722 0.961; H -0.733 -2.324 3.227; H -0.061 -0.677 3.379"}}], "run_times": ["ωB97X-D3(BJ) relaxations of a neutral species, with its vibrations, and its single points in four functionals and with spin–orbit coupling, and its ions at that structure, its Hartree–Fock orbitals and its dipole in small fields, in PySCF (17 atoms): 706 s on 16 vCPUs (Intel Xeon).", "search over the ions' shapes, conformers and spins, with the learned potential OrbMol-v2, 4 runs (4 to 17 atoms): 16 to 77 s each on 4 vCPUs (AMD EPYC).", "ωB97X-D3(BJ) relaxations of a cation, with its vibrations, and its single points in four functionals and with spin–orbit coupling, in PySCF (17 atoms): 1,226 s on 16 vCPUs (AMD EPYC).", "ωB97X-D3(BJ) relaxations of an anion, with its vibrations, and its single points in four functionals and with spin–orbit coupling, in PySCF (17 atoms): 1,547 s on 16 vCPUs (AMD EPYC).", "search over shapes, conformers and spins, with the learned potential OrbMol-v2 (16 atoms): 45 s on 4 vCPUs (AMD EPYC).", "ωB97X-D3(BJ) relaxations of a neutral species, with its vibrations, and its single points in four functionals and with spin–orbit coupling, and its ions at that structure, its Hartree–Fock orbitals and its dipole in small fields, in PySCF (16 atoms): 1,796 s on 8 vCPUs (AMD EPYC).", "ωB97X-D3(BJ) relaxations of a cation, with its vibrations, and its single points in four functionals and with spin–orbit coupling, in PySCF (16 atoms): 1,264 s on 8 vCPUs (Intel Xeon).", "ωB97X-D3(BJ) relaxations of an anion, with its vibrations, and its single points in four functionals and with spin–orbit coupling, in PySCF (16 atoms): 1,792 s on 8 vCPUs (Intel Xeon).", "ωB97X-D3(BJ) relaxations of a neutral species, with its vibrations, and its single points in four functionals and with spin–orbit coupling, and its ions at that structure, its Hartree–Fock orbitals and its dipole in small fields, in PySCF, 3 runs (1 to 13 atoms): 20 to 545 s each on 4 vCPUs (AMD EPYC).", "ωB97X-D3(BJ) relaxations of a cation, with its vibrations, and its single points in four functionals and with spin–orbit coupling, in PySCF, 3 runs (1 to 13 atoms): 14 to 374 s each on 4 vCPUs (AMD EPYC).", "ωB97X-D3(BJ) relaxations of an anion, with its vibrations, and its single points in four functionals and with spin–orbit coupling, in PySCF, 3 runs (1 to 13 atoms): 13 to 726 s each on 4 vCPUs (AMD EPYC)."]}